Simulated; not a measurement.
{"formula": "Sr3Ga3N5", "space_group": "P-1", "property": "elastic stiffness", "method": {"name": "r²SCAN, from the stresses under strains of about 1% with the atoms relaxed, at 0 K", "program": "dft", "known_error": "In our tests of r²SCAN on semiconductors and insulators without moments, the bulk modulus was typically 6% from the measured one (167 crystals), and the shear modulus 4%, mostly too high (57)."}, "notes": ["The constants are the independent ones, in Voigt's notation, with x along a and y in the plane of a and b.", "The first three moduli are a polycrystal's, as Hill's means of Reuss's and Voigt's bounds, and they give the sound speeds and the Debye temperature. The hydrostatic bulk modulus is a single crystal's, in the limit of zero pressure. The minimum conductivity is Cahill's estimate of what vibrations alone would carry in the same solid fully disordered, at high temperature, and isn't the crystal's.", "An elastically stable crystal can still have unstable vibrations.", "The remaining notes are on the crystal's structure and ground state.", "The gap in r²SCAN is typically 20 to 30% too narrow, by our tests."], "values": {"bulk_modulus_GPa": 103, "shear_modulus_GPa": 48.9, "young_modulus_GPa": 127, "poisson_ratio": 0.3, "elastically_stable": true, "elastic_constants_GPa": {"C11": 180, "C12": 75.1, "C13": 55.0, "C22": 166, "C23": 82.7, "C33": 169, "C44": 61.8, "C55": 47.3, "C66": 54.9, "C14": -10.3, "C15": 1.7, "C16": -5.7, "C24": -3.0, "C25": -2.7, "C26": 14.3, "C34": 8.9, "C35": -27.4, "C36": 0.8, "C45": 7.8, "C46": -16.5, "C56": -6.8}, "density_g_per_cm3": 5.34, "hydrostatic_bulk_modulus_GPa": 102, "bulk_modulus_bounds_GPa": [102, 104], "shear_modulus_bounds_GPa": [44.9, 52.9], "universal_anisotropy_index": 0.92, "bulk_over_shear_modulus": 2.11, "young_moduli_along_x_y_z_GPa": [136, 104, 106], "linear_compressibilities_along_x_y_z_per_TPa": [3.19, 2.65, 3.98], "longitudinal_sound_speed_km_per_s": 5.61, "transverse_sound_speed_km_per_s": 3.03, "mean_sound_speed_km_per_s": 3.38, "debye_temperature_K": 405, "minimum_lattice_thermal_conductivity_W_per_m_K": 1.1}, "measured": ["Measured: density 5.322 g/cm³ (triclinic, calculated from X-ray cell).", "Measured: density 5.322 g/cm³ (triclinic, X-ray density)."], "structure": {"cell": {"a": 5.932, "b": 7.212, "c": 8.684, "alpha": 108.36, "beta": 103.6, "gamma": 95.27}, "sites": [["Sr", "2i", 0.1564, 0.1548, 0.2025], ["Sr", "2i", 0.1682, 0.3623, 0.8733], ["Sr", "2i", 0.3184, 0.911, 0.6087], ["Ga", "2i", 0.2088, 0.455, 0.5686], ["Ga", "2i", 0.3776, 0.6212, 0.2845], ["Ga", "2i", 0.4088, 0.8159, 0.973], ["N", "2i", 0.1139, 0.5525, 0.3816], ["N", "2i", 0.2459, 0.723, 0.11], ["N", "2i", 0.2658, 0.0267, 0.9061], ["N", "2i", 0.3389, 0.2131, 0.5272], ["N", "2i", 0.4553, 0.6095, 0.7771]], "relaxed_in": "r²SCAN", "starting_structure": "a measured one from the Crystallography Open Database"}, "ground_state": {"method": "r²SCAN", "program": "dft", "energy_above_hull_meV_per_atom": 0, "magnetic_order": "none"}, "run_times": {"this_property": ["r²SCAN relaxation in a fixed cell for the elastic constants, 13 runs (22 atoms, 60 k-points): from 16 s to 27 s (both of those: 5 steps) on 16 vCPUs (AMD EPYC), summing to 4.8 min."]}}